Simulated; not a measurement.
{"formula": "Ce2CuBr8", "space_group": "P1", "property": "relaxed structure and formation energy", "method": {"name": "r²SCAN+rVV10", "program": "dft", "known_error": "On layered crystals in our tests, it missed measured formation enthalpies by 0.08 eV per atom and volumes by 1.9% on average. Its competing phases and elements may have used any of our builds. Put on one zero, their energies agreed within 0.13 meV per atom in nine of ten, but about one magnetic run in fifty ended in another state."}, "notes": ["DFT took every step of the relaxation. No distortion of lower symmetry was looked for, except any that an order of spins or orbitals brings, so the crystal may be unstable against one.", "The hull is built from a list of measured and predicted phases of these elements, in the same method. Most of those were relaxed by a learned potential and then loosely by DFT, which in a few left the potential's cell as it was.", "In our tests the cohesive energies of 22 transition metals missed by 0.4 eV per atom on average, and a compound carries its elements' errors in proportion.", "The states at the Fermi level are averaged over about 0.1 eV.", "A label such as Ce1 counts that element's sites, in the structure's order.", "The crystal's structure is within 0.1 Å of space group P-1.", "The formation energy is relative to fcc Ce, fcc Cu and solid Br₂.", "Our list of phases has no other structure of this formula, so none was compared.", "r²SCAN leaves the 4f electron of trivalent Ce at the Fermi level, which can make an insulator a metal. A partly filled 4f shell has several states in r²SCAN, and a calculation can end in one that is up to 0.1 eV per atom above the lowest. r²SCAN binds monovalent Cu in halides too weakly against divalent Cu and the metal, by 0.3 to 0.5 eV for each Cu atom in our tests against measurement. So it makes the real CuCl, CuBr and CuI unstable, and halides with less Cu too stable.", "Without a U, r²SCAN+rVV10 can turn an insulating oxide or halide with moments into a metal.", "r²SCAN+rVV10 can give a metal moments that are too large, or that the real one lacks, and can choose the wrong order.", "The moment on Ce is the spin alone, without the orbital moment, which opposes the spin and is usually larger."], "caution": "Some of these results are doubtful; see the notes after them.", "structure": {"cell": {"a": 4.124, "b": 7.695, "c": 10.751, "alpha": 95.5, "beta": 100.53, "gamma": 95.88}, "sites": [["Ce", "1a", 0, 0, 0], ["Ce", "1a", 0.259, 0.6535, 0.6085], ["Cu", "1a", 0.6227, 0.3284, 0.3037], ["Br", "1a", 0.0865, 0.5564, 0.3217], ["Br", "1a", 0.1667, 0.0969, 0.286], ["Br", "1a", 0.4085, 0.0212, 0.7892], ["Br", "1a", 0.508, 0.7834, 0.0931], ["Br", "1a", 0.5635, 0.2969, 0.0645], ["Br", "1a", 0.6873, 0.3575, 0.5431], ["Br", "1a", 0.7506, 0.8699, 0.515], ["Br", "1a", 0.8535, 0.6318, 0.8188]], "relaxed_in": "r²SCAN+rVV10", "before_relaxation": {"source": "a calculated one from the Alexandria database", "space_group": "C2/m", "cell": {"a": 20.896, "b": 3.945, "c": 8.994, "beta": 94.26}, "sites": [["Ce", "4i", 0.3463, 0, 0.7208], ["Cu", "2a", 0, 0, 0], ["Br", "4i", 0.1014, 0, 0.4725], ["Br", "4i", 0.1388, 0, 0.0324], ["Br", "4i", 0.2597, 0, 0.3201], ["Br", "4i", 0.4904, 0, 0.8112]]}}, "values": {"formation_energy_eV_per_atom": -1.665, "energy_above_hull_meV_per_atom": 39, "cohesive_energy_eV_per_atom": 3.91, "band_gap_eV": 0.0, "states_at_fermi_level_per_eV_per_atom": 0.79, "unenhanced_sommerfeld_coefficient_mJ_per_K2_per_mol_of_atoms": 1.87, "density_g_per_cm3": 4.93, "volume_Å3_per_atom": 30.12, "magnetic_order": "ferrimagnetic", "kind_of_order_is_decided_in_this_method": true, "net_moment_μB_per_formula_unit": 0.9, "dimensions_of_bonding": 2, "is_polar": false, "nearest_neighbours_Å": {"Cu–Br": 2.42, "Ce–Br": 2.87}, "neighbours": {"Ce1 and Ce2": "8 Br at 2.87 to 3.22 Å", "Cu": "6 Br (4 at 2.42 to 2.52 and 2 at 2.98 to 3.03 Å) [CuBr₆ octahedron, uneven bonds, angles 81 to 99°]", "Br1 and Br2": "2 Cu (1 at 2.42 to 2.43 and 1 at 2.98 to 3.03 Å) and 1 Ce at 3.03 to 3.04 Å", "Br3 and Br8": "3 Ce at 3.04 to 3.22 Å", "Br4 and Br7": "2 Ce at 2.87 to 2.91 Å (91° apart)", "Br5 and Br6": "1 Cu at 2.52 Å and 2 Ce at 3.02 to 3.15 Å"}, "lowest_mixture_of_other_formulas": [{"formula": "CeBr3", "space_group": "P6_3/m", "share_of_atoms": 0.727, "formation_energy_eV_per_atom": -2.185, "structure_is_from": "the Materials Project"}, {"formula": "CuBr2", "space_group": "C2/m", "share_of_atoms": 0.273, "formation_energy_eV_per_atom": -0.422, "structure_is_from": "the Materials Project"}], "energy_above_that_mixture_meV_per_atom": 39}, "notes_on_the_results": {"notes": ["The crystal's relaxation began in space group C2/m with 11 atoms in the primitive cell, and didn't keep that symmetry.", "Through its 8 Br, each Ce shares faces with 2 Ce, and edges with 2 Ce and 2 Cu. Through its 6 Br, Cu shares edges with 4 Ce and 2 Cu.", "The strongest bonds, judged by their lengths, form layers, and the shortest contact between those is Br–Br at 3.72 Å.", "Against the structure on which the magnetic orders were first compared, the lowest one's relaxation strains the crystal by up to 7.5% and shifts atoms by up to 0.40 Å.", "Any gap is under 0.05 eV. Its Fermi level lies about 0.1 eV below a gap of about 0.8 eV, with 1 hole between them for every 11 atoms."]}, "run_times": {"relaxation_and_ground_state": ["The learned potential PET-MAD, first guess at the structure, which DFT may not use (11 atoms): 11 s on 4 vCPUs (Intel Xeon).", "r²SCAN+rVV10 single point, 2 runs (11 atoms, 36 k-points, spin-polarised): 3.1 to 11 min each on 4 vCPUs (Intel Xeon).", "r²SCAN+rVV10 single point, 25 runs (spin-polarised, light settings): from 27 s (22 atoms, 30 k-points) to 3.2 min (11 atoms, 60 k-points) on 16 vCPUs, summing to 27 min.", "r²SCAN+rVV10 relaxation, 6 runs (11 atoms, spin-polarised): from 1.7 min (60 k-points, 4 steps) to 12 min (120 k-points, 20 steps) on 16 vCPUs, summing to 31 min.", "r²SCAN+rVV10 single point, 2 runs (11 atoms, 60 k-points, light settings): 9 to 10 s each on 4 vCPUs (Intel Xeon).", "r²SCAN+rVV10 single point, 15 runs (spin-polarised): from 9 s (22 atoms, 30 k-points, light settings) to 2.0 min (11 atoms, 288 k-points) on 16 vCPUs, summing to 8.8 min.", "r²SCAN+rVV10 relaxation, 15 runs (22 atoms, spin-polarised): from 49 s (144 k-points, 2 steps) to 12 min (160 k-points, 14 steps) on 16 vCPUs, summing to 67 min.", "r²SCAN+rVV10 single point with band energies, 2 runs (11 atoms, 288 k-points, spin-polarised): 59 s (bands at 45 k-points) and 2.9 min (bands at 357 k-points) on 16 vCPUs.", "Together these used 38 vCPU-hours."]}}